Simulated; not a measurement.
{"material": "amorphous SiO₂/largely crystalline HfO₂ with an oxide layer of 50% Pa and 50% Ti, at 3.6×10¹⁴ cations/cm²", "family": "thinner and thicker dipole layers between amorphous silica and largely crystalline hafnia", "design": {"dopant": "Pa", "codopant": "Ti", "share": 50, "cations": 4}, "added_cations_1e14_per_cm2": {"Pa": 1.81, "Ti": 1.81}, "method": "Learned potentials made this structure. NEP89 quenched the two films, and PET-MAD relaxed them, and then, with every mass set to 25 u, melted the middle of the stack at 5000 K, held it at 3200 K for 4.5 ps, cooled it to 1400 K in 9 ps and then to 100 K, and relaxed it. r²SCAN at 500 eV (PAW, Γ point, dipole correction) then relaxed it for up to 12 steps, towards 0.12 eV/Å. Atoms tagged 0 stayed where the potentials put them, and those tagged 2 moved as one body. The undoped stacks' and crystalline oxides' values were calculated beforehand in the DFT code, with the same PAW files. A threshold shift is the vacuum step of a blank, which is the same stack with a layer of HfO₂, less this stack's. The blank's layer has as many cations as this one. What HSE06 adds to the blank is taken from a blank with eight. No cell was tested for whether bonds still join the silica to the hafnia.", "check_against_measurements": "At this dose the method failed its check. With La, Al and Y, mean shifts from the blank were 0.165 V off, where predicting no shift gives 0.166, though the three came out in the measured order. From the stack with no layer, which wasn't the check's zero, they were 0.05 V off. The measured values were interpolated or scaled from other doses, and the other elements and quantities are unchecked at this one. No measured shift was compared for Pa. Measured with Ti alone, in other stacks: about +0.25 V for 1 nm of its oxide (Maeng et al., Applied Physics Letters 96, 082905, 2010).", "limits": "There is no silicon channel, gate metal or fixed charge, and the layer was put at the interface by hand. The potentials have no explicit long-range electrostatics. PET-MAD's energies favour large dipoles more than r²SCAN's do, so it probably exaggerates differences between layers. The slab's free faces can set its gap. The melt's height is fixed by an assumed volume for each oxide, which the added thickness mostly repeats.", "note": "This is one small glass. Its step scatters from glass to glass by 0.6 to 1.2 V, depending on the layer, so only the mean of many is a prediction. A state's shares are as the DFT code divides it among the atoms, and another division would give other shares.", "zero_of_the_shifts": "The blank only adds HfO₂ to HfO₂, which should shift nothing, yet its vacuum step lies 0.21 ± 0.05 V from that of the stack with no layer, for an unknown cause. So the zero of these shifts is unsure by about that much, and those from the blank were mostly more negative than the measured ones. This layer's mean shift is negative from the blank and positive from the stack with no layer, so the calculation doesn't show which way it moves a threshold.", "threshold_shift_of_all_cells_V": {"mean": -0.113, "standard_error": 0.058, "cells": 128, "mean_from_the_stack_with_no_layer": 0.1}, "r2SCAN": {"vacuum_step_hafnia_less_silica_eV": -0.589, "slab_gap_eV": 2.866, "highest_filled_state_shares": {"O": 0.95, "Si": 0.0, "Hf": 0.04, "Pa": 0.0, "Ti": 0.0}, "lowest_empty_state_shares": {"O": 0.09, "Si": 0.0, "Hf": 0.01, "Pa": 0.89, "Ti": 0.01}, "threshold_shift_V": -0.6, "largest_force_left_eV_per_angstrom": 0.197, "dopants": {"Pa": {"effective_coordination_number": 4.39, "oxygen_bond_angstrom": 2.144, "share_of_its_oxygens_on_Si": 0.09, "share_of_its_oxygens_on_Hf": 0.91}, "Ti": {"effective_coordination_number": 4.07, "oxygen_bond_angstrom": 1.867, "share_of_its_oxygens_on_Si": 0.0, "share_of_its_oxygens_on_Hf": 0.88}}, "Si_O_Si_bridges": 44, "oxygens_on_one_Si": 8, "O_O_bonds": 0}, "structure_from_the_learned_potentials": {"cell_angstrom": [10.5, 10.5, 28.0], "elements": "O O Si O O O O O O O Si O O O Si Si O O Si Si O O Si Si O O Si O Si Si O Si Si Si Si Si O Si Si O Si O Si O O O O O Si O O O O O O Si O O O O O O O Si O O Si O O O O O O Hf Hf Hf O O O Hf O O O O O Hf O O O Hf Hf Hf O O O Hf O O O O O Hf O O O O O O O Hf O O O O Hf O Hf O O Hf Hf O O O Hf O O O O O Hf O Hf Hf Hf Hf O Hf O O O Hf O Hf O Pa O O O O O O Ti O Pa Ti O", "tags": "1010001011010010111101101000001110001111111110101111000010000010000101112211222121112211111212222121121221212212111112122111222222211112111222211111111111111", "positions_angstrom": [[8.74, 8.811, 10.077], [10.096, 2.97, 6.125], [1.243, 9.102, 12.963], [10.276, 7.886, 8.248], [8.275, 9.634, 7.605], [0.673, 5.413, 7.367], [7.837, 4.114, 10.512], [6.567, 9.819, 5.46], [0.956, 6.096, 9.756], [4.085, 1.999, 11.196], [7.968, 6.648, 6.474], [6.292, 6.35, 16.503], [10.433, 0.871, 7.67], [6.603, 4.826, 8.466], [5.892, 6.372, 11.948], [10.237, 1.318, 6.115], [5.561, 2.251, 13.482], [1.902, 0.446, 18.384], [8.22, 1.24, 11.575], [1.98, 5.375, 10.798], [8.426, 7.992, 5.618], [4.532, 10.484, 12.787], [9.761, 3.566, 12.753], [3.906, 7.888, 8.024], [3.118, 6.502, 10.885], [9.047, 0.356, 5.49], [1.273, 0.52, 8.5], [5.052, 3.951, 6.644], [8.095, 9.594, 5.992], [8.754, 8.41, 8.557], [6.637, 1.03, 11.521], [3.633, 7.99, 11.065], [3.273, 2.548, 9.916], [2.573, 0.771, 5.961], [4.541, 2.48, 7.095], [5.128, 10.182, 6.125], [2.718, 8.863, 12.129], [5.166, 1.323, 12.227], [9.999, 9.522, 10.806], [5.376, 5.054, 11.022], [6.721, 5.162, 10.069], [4.981, 7.758, 11.974], [1.672, 4.582, 13.79], [2.637, 4.013, 10.211], [10.487, 7.513, 16.873], [2.347, 10.496, 7.396], [9.172, 10.476, 11.819], [4.578, 6.407, 7.875], [9.138, 3.327, 10.009], [8.765, 2.235, 12.807], [7.109, 6.598, 10.83], [8.724, 1.776, 10.121], [7.896, 7.128, 8.043], [5.435, 1.147, 6.807], [3.135, 2.264, 6.299], [9.962, 4.317, 7.087], [0.241, 8.521, 11.833], [4.354, 2.448, 8.702], [2.32, 7.533, 7.785], [6.473, 6.124, 6.117], [8.878, 5.3, 6.364], [1.109, 0.936, 5.28], [3.967, 8.529, 9.556], [0.96, 6.769, 8.26], [9.624, 3.639, 8.534], [4.681, 8.892, 7.01], [5.628, 5.337, 7.268], [1.992, 1.679, 9.377], [3.78, 10.468, 5.201], [1.557, 8.284, 14.295], [0.144, 10.13, 16.299], [0.617, 10.086, 9.73], [5.814, 5.66, 20.788], [7.069, 2.158, 22.37], [4.67, 5.314, 14.959], [5.609, 2.28, 18.552], [8.538, 5.662, 20.975], [5.815, 2.158, 20.788], [5.777, 0.409, 22.744], [1.719, 7.171, 15.951], [5.776, 7.414, 22.744], [8.026, 0.509, 14.939], [5.967, 8.972, 14.581], [8.962, 4.749, 13.446], [0.522, 3.91, 22.736], [9.654, 7.41, 21.263], [3.491, 10.158, 15.583], [7.073, 7.467, 19.015], [7.433, 1.385, 18.323], [4.121, 9.056, 14.094], [7.048, 8.164, 15.937], [7.071, 9.156, 22.37], [3.985, 4.782, 16.799], [3.29, 2.161, 20.984], [5.818, 9.155, 20.786], [9.652, 3.91, 21.262], [0.523, 0.409, 22.737], [8.402, 2.875, 15.697], [8.539, 9.159, 20.976], [6.908, 3.966, 18.345], [4.215, 6.576, 18.844], [4.402, 7.413, 21.274], [0.817, 0.08, 13.472], [8.219, 7.408, 22.793], [2.964, 3.91, 22.796], [2.284, 8.536, 17.588], [5.776, 3.912, 22.745], [1.634, 5.83, 17.763], [8.217, 3.91, 22.788], [1.814, 9.159, 22.37], [5.272, 1.764, 16.661], [0.522, 7.41, 22.737], [1.168, 5.508, 14.995], [0.61, 3.249, 13.688], [6.028, 5.856, 18.53], [2.124, 3.321, 18.609], [8.654, 3.066, 17.73], [0.565, 5.654, 20.78], [3.76, 7.133, 15.083], [1.816, 5.658, 22.368], [7.071, 5.66, 22.369], [8.318, 7.122, 14.927], [4.691, 0.5, 19.115], [4.566, 3.945, 19.213], [9.652, 0.411, 21.264], [3.287, 9.162, 20.984], [2.963, 0.41, 22.799], [3.288, 5.662, 20.982], [0.562, 2.158, 20.782], [8.218, 0.408, 22.791], [4.403, 0.411, 21.275], [9.77, 0.226, 19.156], [6.535, 2.035, 15.155], [0.32, 9.253, 18.168], [3.631, 10.004, 17.507], [4.404, 3.912, 21.273], [3.25, 4.306, 13.985], [8.006, 5.212, 15.129], [9.836, 3.941, 19.124], [0.564, 9.155, 20.782], [8.535, 2.159, 20.976], [1.816, 2.159, 22.368], [2.962, 7.41, 22.797], [10.249, 5.926, 18.281], [10.45, 2.153, 17.171], [10.006, 1.01, 15.05], [5.566, 9.156, 17.44], [8.275, 9.217, 17.215], [1.426, 5.247, 12.314], [8.975, 5.077, 16.947], [6.057, 5.972, 13.49], [9.848, 7.626, 19.211], [3.171, 4.973, 18.331], [10.218, 3.656, 11.182], [7.146, 9.59, 18.835], [0.99, 2.007, 18.75], [6.285, 4.071, 15.246]]}, "structure_after_r2SCAN": {"cell_angstrom": [10.5, 10.5, 28.0], "elements": "O O Si O O O O O O O Si O O O Si Si O O Si Si O O Si Si O O Si O Si Si O Si Si Si Si Si O Si Si O Si O Si O O O O O Si O O O O O O Si O O O O O O O Si O O Si O O O O O O Hf Hf Hf O O O Hf O O O O O Hf O O O Hf Hf Hf O O O Hf O O O O O Hf O O O O O O O Hf O O O O Hf O Hf O O Hf Hf O O O Hf O O O O O Hf O Hf Hf Hf Hf O Hf O O O Hf O Hf O Pa O O O O O O Ti O Pa Ti O", "tags": "1010001011010010111101101000001110001111111110101111000010000010000101112211222121112211111212222121121221212212111112122111222222211112111222211111111111111", "positions_angstrom": [[8.774, 8.809, 10.084], [10.096, 2.97, 6.125], [1.48, 9.097, 12.822], [10.276, 7.886, 8.248], [8.275, 9.634, 7.605], [0.673, 5.413, 7.367], [7.87, 3.957, 10.496], [6.567, 9.819, 5.46], [0.988, 6.108, 9.76], [4.204, 2.101, 11.197], [7.968, 6.648, 6.474], [6.944, 6.614, 16.185], [10.433, 0.871, 7.67], [6.603, 4.826, 8.466], [6.117, 6.374, 11.867], [10.237, 1.318, 6.115], [5.743, 2.134, 13.465], [2.504, 0.551, 18.08], [8.41, 1.225, 11.562], [2.101, 5.394, 10.708], [8.426, 7.992, 5.618], [4.725, 10.424, 12.454], [10.009, 3.579, 12.701], [3.906, 7.888, 8.024], [3.276, 6.491, 10.63], [9.047, 0.356, 5.49], [1.273, 0.52, 8.5], [5.052, 3.951, 6.644], [8.095, 9.594, 5.992], [8.754, 8.41, 8.557], [6.824, 1.139, 11.415], [3.786, 7.959, 10.931], [3.305, 2.533, 9.92], [2.573, 0.771, 5.961], [4.541, 2.48, 7.095], [5.128, 10.182, 6.125], [2.86, 8.873, 11.891], [5.336, 1.343, 12.116], [10.068, 9.466, 10.817], [5.508, 5.032, 11.06], [6.811, 5.067, 10.053], [5.108, 7.681, 11.874], [1.994, 4.56, 13.706], [2.67, 4.005, 10.124], [11.025, 7.519, 16.624], [2.347, 10.496, 7.396], [9.259, 10.408, 11.868], [4.578, 6.407, 7.875], [9.251, 3.294, 10.016], [9.001, 2.236, 12.774], [7.285, 6.524, 10.709], [9.007, 1.711, 10.135], [7.896, 7.128, 8.043], [5.435, 1.147, 6.807], [3.135, 2.264, 6.299], [9.962, 4.317, 7.087], [0.363, 8.472, 11.82], [4.354, 2.448, 8.702], [2.32, 7.533, 7.785], [6.473, 6.124, 6.117], [8.878, 5.3, 6.364], [1.109, 0.936, 5.28], [4.114, 8.593, 9.483], [0.96, 6.769, 8.26], [9.624, 3.639, 8.534], [4.681, 8.892, 7.01], [5.628, 5.337, 7.268], [2.029, 1.627, 9.426], [3.78, 10.468, 5.201], [1.994, 8.327, 14.129], [0.656, 10.149, 16.071], [0.647, 10.043, 9.711], [6.449, 5.648, 20.509], [7.704, 2.146, 22.09], [5.079, 5.23, 14.76], [6.194, 2.313, 18.348], [9.172, 5.65, 20.696], [6.45, 2.147, 20.508], [6.412, 0.397, 22.465], [2.272, 7.183, 15.754], [6.41, 7.403, 22.465], [8.274, 0.269, 14.901], [6.313, 8.907, 14.107], [9.26, 4.804, 13.336], [1.157, 3.899, 22.457], [10.288, 7.399, 20.983], [4.048, 10.166, 15.336], [7.663, 7.476, 18.75], [8.003, 1.474, 18.011], [4.446, 9.012, 13.813], [7.633, 8.61, 15.464], [7.706, 9.145, 22.09], [4.701, 5.076, 16.743], [3.924, 2.149, 20.704], [6.452, 9.144, 20.507], [10.286, 3.898, 20.982], [1.158, 0.398, 22.458], [8.905, 2.656, 15.472], [9.174, 9.148, 20.696], [7.442, 4.043, 18.045], [4.834, 6.75, 18.725], [5.036, 7.401, 20.995], [1.065, 0.086, 13.298], [8.853, 7.397, 22.513], [3.598, 3.899, 22.517], [2.852, 8.601, 17.318], [6.41, 3.901, 22.465], [2.228, 5.897, 17.56], [8.851, 3.899, 22.509], [2.449, 9.147, 22.09], [5.664, 1.781, 16.494], [1.156, 7.398, 22.458], [1.554, 5.501, 14.917], [0.893, 3.25, 13.58], [6.581, 5.957, 18.131], [2.678, 3.434, 18.339], [9.18, 3.132, 17.45], [1.2, 5.643, 20.501], [4.184, 7.055, 14.798], [2.45, 5.646, 22.089], [7.705, 5.649, 22.09], [8.852, 7.401, 14.561], [5.334, 0.48, 18.862], [5.113, 3.963, 18.949], [10.287, 0.399, 20.984], [3.922, 9.151, 20.704], [3.597, 0.399, 22.52], [3.922, 5.65, 20.703], [1.196, 2.146, 20.502], [8.853, 0.397, 22.512], [5.038, 0.399, 20.996], [10.309, 0.2, 18.888], [6.929, 2.033, 15.012], [0.883, 9.247, 17.926], [4.231, 10.077, 17.248], [5.038, 3.901, 20.993], [3.572, 4.232, 13.903], [8.372, 5.56, 14.946], [10.434, 3.942, 18.818], [1.199, 9.144, 20.502], [9.17, 2.148, 20.696], [2.451, 2.148, 22.089], [3.596, 7.399, 22.518], [10.798, 5.939, 17.978], [10.975, 2.158, 16.883], [10.342, 1.01, 14.941], [6.246, 9.281, 17.082], [8.927, 9.179, 17.056], [1.711, 5.288, 12.271], [9.475, 5.112, 16.628], [6.459, 6.014, 13.385], [10.449, 7.612, 18.946], [3.755, 5.145, 18.265], [10.37, 3.714, 11.115], [7.771, 9.575, 18.602], [1.58, 2.097, 18.462], [6.785, 4.085, 15.08]]}, "run_times": ["melt and quench of 2 cells with the learned potential PET-MAD, 64 runs (157 atoms): 2,881 to 5,072 s each on 4 vCPUs (AMD EPYC, Intel Xeon).", "r²SCAN relaxation, 128 runs (157 atoms): 194 to 1,286 s each on 16 vCPUs (AMD EPYC, Intel Xeon).", "HSE06 single point, 4 runs (157 atoms): 409 to 692 s each on 16 vCPUs (AMD EPYC)."]}